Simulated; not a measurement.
{"formula": "Sr2V2O7", "space_group": "P-1", "property": "lattice thermal conductivity", "of": {"temperature_K": 600}, "method": {"name": "the phonons' Boltzmann equation with three-phonon, four-phonon and isotope scattering, and wave-like tunnelling between branches, on forces from r²SCAN", "program": "The DFT code, phono3py 4.13 and FourPhonon 1.3, with our own scripts for the force constants", "known_error": "In our tests near 300 K, some in PBEsol, crystals that were too anharmonic for this method or had imaginary modes came out at 0.3 to 4 times the measured value."}, "notes": ["The crystal is taken as perfectly ordered, and any mixing of its elements on one kind of site, as in a solid solution, would usually lower the conductivity, and greatly if their masses differ widely.", "An element's sites are numbered in the order in which the structure lists them.", "Wavevectors q are in the reciprocal axes of the conventional cell.", "The remaining notes are on the crystal's structure and ground state.", "In our tests on thirteen oxides of pentavalent V, the gap in r²SCAN was from 13% narrower than the measured one to 30% wider, and more often wider."], "caution": "Some of these results are doubtful; see the notes after them.", "values": {"conductivity_W_per_m_K": null}, "structure": {"cell": {"a": 7.052, "b": 7.1, "c": 12.979, "alpha": 99.2, "beta": 93.59, "gamma": 90.88}, "sites": [["Sr", "2i", 0.0751, 0.3421, 0.3444], ["Sr", "2i", 0.2472, 0.7336, 0.1535], ["Sr", "2i", 0.3291, 0.2859, 0.6389], ["Sr", "2i", 0.3656, 0.8738, 0.8621], ["V", "2i", 0.158, 0.8189, 0.4173], ["V", "2i", 0.165, 0.196, 0.0891], ["V", "2i", 0.2203, 0.3987, 0.8909], ["V", "2i", 0.4453, 0.8023, 0.6133], ["O", "2i", 0.0089, 0.3266, 0.5455], ["O", "2i", 0.0074, 0.8717, 0.8406], ["O", "2i", 0.0495, 0.971, 0.3506], ["O", "2i", 0.0731, 0.2827, 0.9723], ["O", "2i", 0.0742, 0.4341, 0.7887], ["O", "2i", 0.3003, 0.6748, 0.3406], ["O", "2i", 0.3013, 0.3629, 0.1652], ["O", "2i", 0.3026, 0.6586, 0.6706], ["O", "2i", 0.3043, 0.9363, 0.5305], ["O", "2i", 0.309, 0.0093, 0.0533], ["O", "2i", 0.3133, 0.6032, 0.9576], ["O", "2i", 0.3843, 0.3182, 0.4507], ["O", "2i", 0.3912, 0.2526, 0.8405], ["O", "2i", 0.4586, 0.0338, 0.29]], "relaxed_in": "r²SCAN", "starting_structure": "a calculated one from the Materials Project"}, "ground_state": {"method": "r²SCAN", "program": "dft", "energy_above_hull_meV_per_atom": 0, "magnetic_order": "none"}, "notes_on_the_results": {"notes": ["The conductivity isn't settled, since at 600 K the calculated widths of its phonons are on average 8.4% of their frequencies, and we trust this perturbation theory only up to 8%. The fitted force constants give no imaginary phonon.", "The solution itself came to 0.84 W/(m K), as a mean over directions. That and the figures below may be far off, and count as no values. In our tests, crystals that were too anharmonic mostly came out at 0.4 to 0.9 times their measured conductivities, but CuI at 4 times. The force constants were fitted to the forces in 142 randomly displaced supercells, with Born charges found by perturbation theory with r²SCAN.", "By direction, the solution came to 0.84 W/(m K) along a, 0.77 along b and 0.92 along c.", "The heat capacity is 2.59 MJ/(m³ K). In displacements as large as classical thermal motion's, the cubic forces are 21% of the harmonic ones. The strongest bonds set that figure, which says little of a loosely held atom. Over all the modes, most of which carry little heat, the phonons' widths are on average 8.4% of their frequencies. Four-phonon collisions make 28% of the scattering of those that carry the heat.", "Half of the heat is carried by phonons below 51 cm⁻¹, and nine tenths below 368, in a spectrum that reaches 965 and whose widest gap runs from 424 to 588. Half is carried by free paths of over 1.9 nm, in modes that hold 1.0% of the heat capacity. Half is carried by phonons that are faster than 1.9 km/s, and half by those that live longer than 0.85 ps. These medians follow whichever modes still carry the heat, so more scattering can raise them.", "By frequency, in steps of 100 cm⁻¹ from zero, the shares of the heat are 77, 10, 2, 3, 1, 0, 0, 2 and 3%, with 3% above 900. By branch, counted from the lowest at each wavevector, the first 6 carry 23, 24, 7, 4, 3 and 4%, and the other 126 together 35%.", "These are the 8 modes with the largest shares of the heat on this mesh of 75 wavevectors, each with its number of equivalent wavevectors, its frequency, speed and lifetime, and their joint share: branch 2 at q = (1/5, 0, 0), ×2, 23 cm⁻¹, 2.4 km/s, 6.2 ps, 4.2%; branch 2 at q = (0, 0, 1/3), ×2, 21 cm⁻¹, 2.4 km/s, 6.2 ps, 4.1%; branch 1 at q = (0, 1/5, −1/3), ×2, 26 cm⁻¹, 2.4 km/s, 4.1 ps, 2.7%; branch 1 at q = (0, 1/5, 0), ×2, 16 cm⁻¹, 1.8 km/s, 6.5 ps, 2.6%; branch 1 at q = (1/5, 0, 0), ×2, 17 cm⁻¹, 1.8 km/s, 6.3 ps, 2.5%; branch 2 at q = (0, 1/5, 0), ×2, 23 cm⁻¹, 2.3 km/s, 3.4 ps, 2.2%; branch 1 at q = (0, 0, 1/3), ×2, 19 cm⁻¹, 2.1 km/s, 4.3 ps, 2.1%; branch 2 at q = (1/5, 0, −1/3), ×2, 38 cm⁻¹, 2.8 km/s, 2.0 ps, 1.7%. The modes nearest Γ also stand for the longer waves that the mesh misses, so their shares, and those of the lowest frequencies, depend on the mesh. The four-phonon rates are sampled at random, so the lifetime and share of a mode that is scattered mostly that way can be far off.", "It would be 16% higher without four-phonon scattering, the same with one isotope of each element, and the same by relaxation times, which treat every collision as resisting the flow. Tunnelling between modes gives 68% of it, or 0.57 W/(m K), which is left out of the shares of the heat above. Our own correction for the longest sound waves, which phono3py's mesh samples poorly, gives 6% of the conductivity. In grains of 100 nm, whose walls scatter every phonon, it is 0.83 W/(m K), or 99% as much. That includes 0.57 W/(m K) of tunnelling, which was calculated again with the walls' scattering added to the modes' widths. Of the heat in those grains, tunnelling aside, half is carried below 53 cm⁻¹ and nine tenths below 376, and the lowest three branches carry 52%. With tunnelling, the conductivity within such a grain is 0.83 W/(m K) along a, 0.76 along b and 0.91 along c. Tunnelling isn't calculated again for the mean values without four-phonon scattering and with one isotope of each element, but is held at 0.57 W/(m K).", "By the fitted force constants, the lowest optical mode at Γ is 45 cm⁻¹, with 67% of its kinetic energy on Sr (22% on Sr2 and 21% on Sr3), 19% on O and 14% on V; and the lowest mode of the waves that double the cell, at q = (0, 0, 1/2), is 26 cm⁻¹, moving the atoms mostly along b, with 49% of its kinetic energy on Sr (26% on Sr2 and 19% on Sr4), 28% on O and 23% on V (11% on V2). Under 40 cm⁻¹ the fit can be off by tens of cm⁻¹, and can hide a weak instability. A mode can be low because its atoms are heavy, so these shares needn't show which atom is held most loosely.", "At 600 K its phonons are strongly damped. Heat then also shifts their frequencies, which is left out, and can change the value by a third or more.", "A separate calculation of its harmonic spectrum, by frozen waves, found no imaginary mode at its own wavevectors."]}, "run_times": {"this_property": ["Drawing of randomly displaced supercells: 7 s on 4 vCPUs (AMD EPYC).", "r²SCAN single point, 146 runs: from 12 s (132 atoms, 2 k-points) to 3.1 min (220 atoms, 6 k-points) on 16 vCPUs (AMD EPYC), summing to 79 min.", "r²SCAN DFPT permittivity and Born charges with their ground state (44 atoms, 18 k-points, further k-points of its own for the field's response): 52 s on 16 vCPUs (AMD EPYC).", "phono3py and FourPhonon, phonon Boltzmann transport with three-phonon scattering and randomly sampled four-phonon processes, after a fit of force constants to given forces (44 atoms, 75 three-phonon q-points): 92 min on 16 vCPUs (Intel Xeon).", "Together these used 46 vCPU-hours."]}}